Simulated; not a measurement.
{"formula": "Ca2Zn3Ga5", "space_group": "Ibam", "property": "relaxed structure and formation energy", "method": {"name": "r²SCAN", "program": "dft", "known_error": "On alloys and other crystals with few anions or none in our tests, it missed measured formation enthalpies by 0.05 eV per atom and volumes by 1.5% on average. Its competing phases and elements may have used any of our builds. Put on one zero, their energies agreed within 0.13 meV per atom in nine of ten, but about one magnetic run in fifty ended in another state."}, "notes": ["A learned potential took the relaxation's first steps, and DFT finished it. No distortion of lower symmetry was looked for, except any that an order of spins or orbitals brings, so the crystal may be unstable against one.", "The hull is built from a list of measured and predicted phases of these elements, in the same method. Most of those were relaxed by a learned potential and then loosely by DFT, which in a few left the potential's cell as it was.", "The states at the Fermi level are averaged over about 0.1 eV.", "A label such as Zn1 counts that element's sites, in the structure's order.", "The formation energy is relative to fcc Ca, hcp Zn and α-Ga.", "Our list of phases has no other structure of this formula, so none was compared."], "values": {"formation_energy_eV_per_atom": -0.415, "energy_above_hull_meV_per_atom": 8, "cohesive_energy_eV_per_atom": 2.69, "band_gap_eV": 0.0, "states_at_fermi_level_per_eV_per_atom": 0.27, "unenhanced_sommerfeld_coefficient_mJ_per_K2_per_mol_of_atoms": 0.63, "density_g_per_cm3": 5.5, "volume_Å3_per_atom": 18.86, "magnetic_order": "none", "dimensions_of_bonding": 3, "is_polar": false, "nearest_neighbours_Å": {"Zn–Ga": 2.45, "Ca–Ga": 3.15}, "neighbours": {"Ca": "10 Ga at 3.15 to 3.45 Å and 6 Zn (4 at 3.18 and 2 at 3.45 Å)", "Zn1": "6 Ga (4 at 2.57 and 2 at 2.91 Å), 2 Zn at 2.93 Å and 4 Ca at 3.45 Å [distorted cuboctahedron]", "Zn2": "5 Ga (1 at 2.45, 2 at 2.56 and 2 at 2.58 Å) and 4 Ca at 3.18 Å", "Ga1": "4 Zn at 2.56 Å, 4 Ga (2 at 2.93 and 2 at 2.94 Å) and 4 Ca at 3.45 Å [distorted cuboctahedron]", "Ga2": "3 Zn (2 at 2.58 and 1 at 2.91 Å), 5 Ga (2 at 2.59, 2 at 2.93 and 1 at 2.94 Å) and 4 Ca (2 at 3.44 and 2 at 3.45 Å) [distorted cuboctahedron]", "Ga3": "3 Zn (1 at 2.45 and 2 at 2.57 Å), 2 Ga at 2.59 Å and 4 Ca (1 at 3.15, 2 at 3.17 and 1 at 3.18 Å)"}, "lowest_mixture_of_other_formulas": [{"formula": "CaZnGa3", "space_group": "I-4m2", "share_of_atoms": 0.5, "formation_energy_eV_per_atom": -0.438, "structure_is_from": "Alexandria"}, {"formula": "CaZn2Ga2", "space_group": "I4/mmm", "share_of_atoms": 0.5, "formation_energy_eV_per_atom": -0.409, "structure_is_from": "Alexandria"}], "energy_above_that_mixture_meV_per_atom": 8}, "structure": {"cell": {"a": 11.016, "b": 11.704, "c": 5.851}, "sites": [["Ca", "8j", 0.2501, 0.1255, 0], ["Zn", "4a", 0, 0, 0.25], ["Zn", "8j", 0.1377, 0.3754, 0], ["Ga", "4b", 0.5, 0, 0.25], ["Ga", "8g", 0, 0.2486, 0.25], ["Ga", "8j", 0.1403, 0.8768, 0]], "relaxed_in": "r²SCAN", "before_relaxation": {"source": "a calculated one from the Alexandria database", "space_group": "Ibam", "cell": {"a": 11.063, "b": 11.936, "c": 5.938}, "sites": [["Ca", "8j", 0.2496, 0.1256, 0], ["Zn", "4a", 0, 0, 0.25], ["Zn", "8j", 0.1374, 0.3752, 0], ["Ga", "4b", 0.5, 0, 0.25], ["Ga", "8g", 0, 0.2488, 0.25], ["Ga", "8j", 0.1397, 0.8763, 0]]}}, "notes_on_the_results": {"notes": ["The relaxed crystal is itself among the listed phases, one from Alexandria.", "No lower state came from starting with parallel spins.", "Its electrons could fill whole bands, but these overlap the next by at least 1.20 eV."]}, "run_times": {"relaxation_and_ground_state": ["The learned potential PET-MAD, first guess at the structure, which DFT may not use (20 atoms): 13 s on 4 vCPUs (AMD EPYC).", "r²SCAN single point, 2 runs (20 atoms): 19 s (96 k-points, light settings) and 36 s (32 k-points, spin-polarised) on 4 vCPUs (AMD EPYC).", "r²SCAN single point, 3 runs (20 atoms): from 14 s (96 k-points, spin-polarised, light settings) to 23 s (288 k-points) on 16 vCPUs (AMD EPYC), summing to 54 s.", "r²SCAN relaxation, 2 runs (20 atoms): 17 s (144 k-points, 6 steps) and 30 s (288 k-points, 5 steps) on 16 vCPUs (AMD EPYC).", "r²SCAN single point with band energies (20 atoms, 144 k-points, bands at 122 k-points): 37 s on 16 vCPUs (AMD EPYC).", "Together these used 41 vCPU-minutes."]}}